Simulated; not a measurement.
{"formula": "Y6PdAl2", "space_group": "P4_2/mnm", "property": "plasma frequency and Fermi velocity", "method": {"name": "r²SCAN", "program": "The DFT code and BoltzTraP2 26.3.1", "known_error": "In our tests on 28 metals, its plasma frequencies missed the measured ones by 13% in the median and were mostly too high, most of all in the magnets Fe and FeSn, at 1.7 and 2.6 times the measured."}, "notes": ["BoltzTraP2 interpolated the bands from 315 irreducible k-points. The sums over the Fermi surface are at 300 K, without spin–orbit coupling. The plasma frequency is Drude's, unscreened. All electrons are taken to have one mean free path λ, which isn't calculated. Correlations that make electrons heavier are left out."], "structure": {"cell": {"a": 9.796, "c": 4.991}, "sites": [["Y", "4f", 0.3822, 0.3822, 0], ["Y", "8i", 0.0282, 0.3042, 0], ["Pd", "2a", 0, 0, 0], ["Al", "4g", 0.2912, 0.7088, 0]], "relaxed_in": "r²SCAN", "starting_structure": "a calculated one from the Alexandria database"}, "values": {"plasma_frequency_eV": 1.91, "rms_fermi_velocity_1e5_m_per_s": 2.24, "resistivity_times_mean_free_path_1e-16_ohm_m2": 32.9}, "ground_state": {"method": "r²SCAN", "program": "dft", "energy_above_hull_meV_per_atom": 71, "magnetic_order": "none"}, "notes_on_the_results": {"notes": ["On their own k-mesh, these sums have 0.74 states per eV and atom at the Fermi level.", "The resistivity times λ is 33.9 × 10⁻¹⁶ Ω m² in the ab plane and 31.2 along c, with a harmonic mean of 32.9."]}, "run_times": {"this_property": ["r²SCAN single point with band energies, 7 runs (18 atoms, 90 k-points): from 13 s (bands at 27 k-points) to 42 s (bands at 320 k-points) on 16 vCPUs (AMD EPYC), summing to 3.1 min.", "BoltzTraP2, band interpolation and Boltzmann transport, 4 runs (18 atoms): from 2 s (11 bands, 27 irreducible k-points) to 5 s (12 bands, 315 irreducible k-points) on 4 vCPUs (AMD EPYC), summing to 15 s.", "Together these used 51 vCPU-minutes."]}}